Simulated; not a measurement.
{"formula": "ThTa2O7", "space_group": "C2/m", "property": "electronic permittivity and Born charges", "method": {"name": "HSE06 perturbation theory, with the ions held, on the structure from r²SCAN", "program": "dft", "known_error": "In our tests of HSE06 on 19 crystals without moments, the electronic permittivity was typically 2% from the measured one, and at worst 35% too low."}, "notes": ["The indices and the reflectance, at normal incidence, hold well below the gap and above the vibrations, and the polarisability is by Clausius and Mossotti's relation. A single permittivity is a mean over directions, and the single index and the reflectance follow from the mean electronic permittivity. The principal indices are listed lowest first, and the birefringence is their spread.", "Tensors have x along a and y in the plane of a and b, and a Born tensor is that of the atom at its site's listed position, with a row for each direction of the field. An element's sites are numbered in the structure's order.", "The structure's stability wasn't tested in HSE06.", "The values leave out spin–orbit coupling.", "The remaining notes are on the crystal's structure and ground state.", "In a wide-gap oxide of Ti, V, Nb, Ta, Mo or W, the gap in r²SCAN is typically 0 to 15% below the measured edge of absorption, by our tests."], "caution": "Some of these results are doubtful; see the notes after them.", "values": {"electronic_permittivity": 4.64, "refractive_index": 2.15, "principal_refractive_indices": [2.072, 2.175, 2.211], "birefringence": 0.139, "reflectance_below_the_gap": 0.134, "electronic_polarisability_Å3_per_formula_unit": 16.4, "electronic_permittivity_tensor": [[4.32, 0, -0.11], [0, 4.89, 0], [-0.11, 0, 4.7]], "born_charges_e": [{"site": "Th", "mean": 5.81, "tensor": [[5.62, 0, -0.32], [0, 5.96, 0], [0.23, 0, 5.85]]}, {"site": "Ta1", "mean": 6.6, "tensor": [[5.6, 0, -0.11], [0, 7.52, 0], [-0.5, 0, 6.67]]}, {"site": "Ta2", "mean": 6.63, "tensor": [[5.59, 0, -0.15], [0, 7.8, 0], [-0.45, 0, 6.49]]}, {"site": "O1", "mean": -3.05, "tensor": [[-1.39, 0, -0.27], [0, -6.05, 0], [-0.2, 0, -1.72]]}, {"site": "O2", "mean": -2.87, "tensor": [[-1.33, 0, 0.34], [0, -5.65, 0], [0.38, 0, -1.63]]}, {"site": "O3", "mean": -2.67, "tensor": [[-2.18, 0, 1.13], [0, -2.92, 0], [1.14, 0, -2.92]]}, {"site": "O4", "mean": -2.78, "tensor": [[-3.17, 0, 0.09], [0, -2.68, 0], [0.03, 0, -2.5]]}, {"site": "O5", "mean": -2.62, "tensor": [[-2.8, 0, -0.61], [0, -1.07, 0], [-0.61, 0, -3.99]]}, {"site": "O6", "mean": -2.39, "tensor": [[-3.04, 0, 0.45], [0, -1.7, 0], [0.54, 0, -2.43]]}, {"site": "O7", "mean": -2.65, "tensor": [[-2.92, 0, -0.56], [0, -1.21, 0], [-0.55, 0, -3.82]]}]}, "structure": {"cell": {"a": 15.49, "b": 3.887, "c": 8.354, "beta": 96.01}, "sites": [["Th", "4i", 0.1877, 0, 0.1671], ["Ta", "4i", 0.3918, 0, 0.5198], ["Ta", "4i", 0.4289, 0, 0.1334], ["O", "4i", 0.0855, 0, 0.8891], ["O", "4i", 0.1069, 0, 0.4347], ["O", "4i", 0.3032, 0, 0.6651], ["O", "4i", 0.3051, 0, 0.0027], ["O", "4i", 0.3326, 0, 0.3073], ["O", "4i", 0.4435, 0, 0.8916], ["O", "4i", 0.4875, 0, 0.3587]], "relaxed_in": "r²SCAN", "starting_structure": "a calculated one from the Materials Project"}, "ground_state": {"method": "r²SCAN", "program": "dft", "energy_above_hull_meV_per_atom": 0, "magnetic_order": "none"}, "notes_on_the_results": {"notes": ["Those differ slightly, which adds to the error of any difference between the runs, and can by itself fail a check.", "The field's k-mesh was a little too coarse. So HSE06's response is corrected by two thirds of the change that r²SCAN shows from that mesh to a converged one, since HSE06's electronic permittivity changed by about that share in our tests. Uncorrected, the mean electronic permittivity is 4.57."]}, "run_times": {"this_property": ["HSE06 single point (20 atoms, 10 k-points): 9 s on 16 vCPUs (AMD EPYC).", "HSE06 DFPT permittivity and Born charges with their ground state (20 atoms, 10 k-points): 3.4 min on 16 vCPUs (AMD EPYC).", "r²SCAN DFPT permittivity and Born charges with their ground state (20 atoms, 10 k-points): 37 s on 16 vCPUs (Intel Xeon).", "r²SCAN DFPT permittivity and Born charges with their ground state (20 atoms, 48 k-points, further k-points of its own for the field's response): 16 s on 16 vCPUs (AMD EPYC).", "Together these used 71 vCPU-minutes."]}}